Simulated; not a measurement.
{"molecule": "Ta(NEt)I3", "what": "How (ethylimido)triiodotantalum ionises, takes up an electron and breaks into ions, in the gas", "formula": "C2H5I3NTa", "ligands": {"NEt": "ethylimido"}, "about": "Each species is calculated as one molecule in vacuum, in its lowest form found. Molecules are chosen to fill series, and some have never been made.", "series": ["The ions of Ta(NEt)X3, in the gas", "Ions by the loss of NEt from Ta(NEt)X3, in the gas", "Ions by the loss of X from Ta(NEt)X3, in the gas"], "method": {"program": "PySCF 2.15.1, with density fitting. Our own code converges most of its orbitals, by direct minimisation, moves the atoms, and does some of its sums in a faster order.", "structures": "Relaxed in ωB97X-D3(BJ) and def2-TZVP (def2-SVP on C and H past 12 atoms), with core potentials beyond Kr, and with diffuse s and p functions for an anion. Differences of its forces gave the harmonic vibrations. Hirshfeld's charges and spins rest on spherical, spin-restricted Hartree–Fock atoms in their ground configurations, with fractional fillings.", "search": "A neutral's shapes, conformers and spins were searched with the learned potential OrbMol-v2, and then with DFT. Each ion was relaxed in its likely spins, first in def2-SVP, from the neutral's structure, from forms that the potential proposed and, with up to 8 atoms, from stretched and bent ones. It's the lowest form that any start reached, even if its bonds changed. Other isomers weren't searched for, and may lie lower. For NEt⁺, a low form with other bonds that the search had passed over was then tried in ωB97M-V. Whatever its spin, such a further form is given only if, with the shared terms, it's over 0.05 eV below the first in ωB97M-V, and below it in another functional too.", "energies": "Differences of single points on those structures, with all electrons and scalar relativity (X2C), in x2c-TZVPPall with diffuse s, p and d functions (on H, x2c-TZVPall with a diffuse s). Each electronic state is the lowest found in ωB97X-D3(BJ), and the other methods start from it. Open shells are unrestricted, and so is a singlet where that was found to lower it. The main method is ωB97M-V, whose VV10 term is added after convergence, and B2GP-PLYP is a double hybrid. Each species has the spin that is lowest in ωB97M-V, unless all three other functionals put another lower. PBE0, and r²SCAN more so, tend to spread a hole or an extra electron too widely, which makes such ions too stable. An anion counts only if it holds its electron, in ωB97M-V and at its own structure, since the energy of one that doesn't depends on the basis.", "CCSD(T)": "On BHandHLYP's determinant of the same state, in x2c-QZVPPall with diffuse s to f functions (on H, x2c-TZVPPall with diffuse s and p). The empty orbitals are cut to the natural ones with fillings over about 10⁻⁴, and MP2 adds the rest. The valence is correlated, with the outer core of groups 1 to 12 and the filled d shell of groups 13 and 14. It isn't extrapolated to a complete basis.", "shared_terms": "Every method's value includes the same spin–orbit shift, from two-component X2C with Boettger's screening, in a split-valence basis, with 30% exact and 70% non-collinear Slater exchange, whose spin part is scaled where a transition metal's spin would otherwise change. In tests that scaling itself lowered a state by up to 0.14 eV (2% of an ionisation energy), and which states had it isn't recorded. The shift can also miss much of a degenerate level's lowering, which matters most in small radicals of heavy metals. Adiabatic values and thresholds are for 0 K, with the same unscaled zero-point energies. Vertical ones have none. An affinity is positive where the anion lies below the neutral.", "neutrals_whose_search_was_refined_in_PBE0-D3(BJ)_in_dft": ["Ta(NEt)I3", "TaI3", "Ta(NEt)I2"]}, "checks_against_measurements": ["On 24 measured vertical ionisation energies of transition metals' compounds (d⁰ and d¹⁰ halides and oxides, metallocenes and two carbonyls), ωB97M-V is off by a mean of 0.22 eV (2.3%), which passes the limit of 5% that was set beforehand, as do its trends. It had no case like this one, so this counts as unchecked.", "On 23 measured adiabatic ionisation energies of transition metals' compounds (small oxides, carbonyls, Cp compounds and three monofluorides), ωB97M-V is off by a mean of 0.22 eV (2.9%), which passes the limit of 5% that was set beforehand, as do its trends. It had no case like this one, so this counts as unchecked.", "On 36 measured adiabatic electron affinities of transition metals' compounds (mostly oxides and carbonyls, with only two halides), ωB97M-V is off by a mean of 0.20 eV (9.8%), which passes the limit of 12% that was set beforehand, as do its trends. It had no case like this one, so this counts as unchecked.", "On 14 measured vertical detachment energies (two thirds of them of metal halides' closed-shell anions), ωB97M-V is off by a mean of 0.13 eV (2.7%), but that is too few to judge. It gave no value for 1 more. Its mean signed error is -2.0%, and its largest is 0.22 eV. Its differences between related molecules are 17% off, and 5 of the 5 that are clearly not zero have the right sign. The other methods' mean errors are PBE0-D3(BJ) 11.1% on 14, r²SCAN-D4 15.0% on 14, B2GP-PLYP-D3(BJ) 5.4% on 14, CCSD(T) 1.2% on 14.", "On 16 measured thresholds of dissociative ionisation (of halomethanes, three hydrides and three carbonyls), ωB97M-V is off by a mean of 0.25 eV (2.1%), which passes the limit of 3% that was set beforehand, as do its trends. It had no case like this one, so this counts as unchecked.", "Vertical affinities and the other thresholds have no check of their own."], "check_of_the_search": "120 of these molecules, of up to 25 atoms, were drawn at random and calculated again from other starts, with twice the search. Of 63 main-group ones, 59 kept their ionisation energies and adiabatic affinity within 0.05 eV (about 0.5% of an ionisation energy), and in 1 a value changed by over 0.2 eV or only one search found the ion. Of 57 with a transition metal, 54 kept their ionisation energies and adiabatic affinity within 0.05 eV (about 0.5% of an ionisation energy), and in none a value changed by over 0.2 eV or only one search found the ion.", "check_in_a_second_code": "Psi4 1.11 repeated ωB97M-V's single points for 56 small molecules drawn at random, from its own first guess and with no search for the electronic state. Of 99 adiabatic ionisation energies and affinities, 88 agree within 0.02 eV (about 0.2% of an ionisation energy, or 1% of an affinity), and 9 differ by over 0.1 eV. In 8 of those Psi4's total energies are the higher, as they would be if it stopped in a higher state. The median difference is 0.3 meV. ", "doubts": ["ωB97X-D3(BJ)'s bonds from iodine to heavy atoms are often 1 to 2% shorter than PBE0-D3(BJ)'s, and probably too short and stiff. We estimate that this lowers every method's vertical affinity and detachment energy by about 0.05 eV for each iodine, and by up to 0.3 eV (10 to 17%) in SnI4.", "Some of these results are doubtful; see the notes after them."], "ionisation": {"vertical_ionisation_energy": {"eV": {"ωB97M-V": 9.12, "PBE0-D3(BJ)": 8.73, "r²SCAN-D4": 8.53, "B2GP-PLYP-D3(BJ)": 9.09, "CCSD(T)": 9.09}, "agreement": "They agree on its sign, and span 0.59 eV (6% of ωB97M-V's).", "of_which_eV": {"spin–orbit": -0.13}}, "adiabatic_ionisation_energy": {"eV": {"ωB97M-V": 8.91, "PBE0-D3(BJ)": 8.61, "r²SCAN-D4": 8.45, "B2GP-PLYP-D3(BJ)": 8.91, "CCSD(T)": 8.95}, "agreement": "They agree on its sign, and span 0.50 eV (6% of ωB97M-V's).", "of_which_eV": {"zero-point": -0.07, "spin–orbit": -0.05}}, "the_ion's_relaxation_from_the_neutral's_structure_in_ωB97M-V_eV": -0.22, "the_orbital_that_is_emptied_in_ωB97M-V": {"percent_on": {"I 5p": 53, "N 2p": 33, "Ta 5d": 6, "H 1s": 5}, "rms_radius_Å": 2.5, "without_that_electron_it_is_a": "doublet"}}, "attachment": {"vertical_electron_affinity": {"eV": {"ωB97M-V": 1.49, "PBE0-D3(BJ)": 1.33, "r²SCAN-D4": 1.25, "B2GP-PLYP-D3(BJ)": 1.11, "CCSD(T)": 1.25}, "agreement": "They agree on its sign, and span 0.38 eV (26% of ωB97M-V's).", "of_which_eV": {"spin–orbit": 0.05}}, "adiabatic_electron_affinity": {"eV": {"ωB97M-V": 1.84, "PBE0-D3(BJ)": 1.64, "r²SCAN-D4": 1.57, "B2GP-PLYP-D3(BJ)": 1.45, "CCSD(T)": 1.65}, "agreement": "They agree on its sign, and span 0.39 eV (21% of ωB97M-V's).", "of_which_eV": {"zero-point": 0.03, "spin–orbit": 0.0}}, "anion's_vertical_detachment_energy": {"eV": {"ωB97M-V": 2.06, "PBE0-D3(BJ)": 1.85, "r²SCAN-D4": 1.76, "B2GP-PLYP-D3(BJ)": 1.63, "CCSD(T)": 1.78}, "agreement": "They agree on its sign, and span 0.43 eV (21% of ωB97M-V's).", "of_which_eV": {"spin–orbit": 0.0}}, "the_ion's_relaxation_from_the_neutral's_structure_in_ωB97M-V_eV": -0.37, "the_extra_electron's_orbital_in_the_relaxed_anion_in_ωB97M-V": {"percent_on": {"Ta 5d": 69, "I 5p": 22, "beyond the free atoms' filled and partly filled shells": 6}, "rms_radius_Å": 1.9, "without_that_electron_it_is_a": "singlet"}}, "breaking": {"a_threshold_is": "The least energy that an electron has to bring, for two parts at rest in their lowest forms. An ion can appear later than that, since no barrier or rate of breaking is calculated, and attachment happens only at the molecule's resonances, which aren't calculated either. A negative threshold means that the step gives out energy. To break a bond into neutrals or an ion pair, an electron usually has to excite the molecule first, which can take several eV more than the energy given. Only the breaks that are listed were calculated, and another, such as one within a ligand or the loss of H2 or HX, may need less.", "breaks": [{"parts": [{"species": "TaI3", "name": "tantalum triiodide", "spins": {"TaI3": "triplet", "TaI3⁺": "doublet", "TaI3⁻": "quartet"}, "in_ωB97M-V_eV": {"adiabatic ionisation energy": 7.16, "adiabatic electron affinity": 2.03}}, {"species": "NEt", "name": "ethylnitrene", "spins": {"NEt": "triplet", "NEt⁺": "doublet", "NEt⁻": "doublet"}, "in_ωB97M-V_eV": {"adiabatic ionisation energy, to NEt⁺ (rearranged)": 6.88, "adiabatic electron affinity": 0.22}, "notes": ["NEt⁺ has 1 stretched or broken C–C bond (2.59 Å) and 1 new C–N contact at a bonding distance (1.42 Å).", "In the search's def2-SVP, the lowest form with the neutral's bonds is a quartet 4.5 eV higher, which may not be a minimum."]}], "thresholds": [{"bond dissociation energy at 0 K": "Ta(NEt)I3 → TaI3 + NEt", "eV": {"ωB97M-V": 6.16, "PBE0-D3(BJ)": 6.17, "r²SCAN-D4": 6.17, "B2GP-PLYP-D3(BJ)": 6.76, "CCSD(T)": 6.48}, "agreement": "They agree on its sign, and span 0.60 eV (10% of ωB97M-V's).", "of_which_eV": {"zero-point": -0.14, "spin–orbit": -0.03}}, {"dissociative ionisation": "e⁻ + Ta(NEt)I3 → TaI3⁺ + NEt + 2 e⁻", "eV": {"ωB97M-V": 13.31, "PBE0-D3(BJ)": 13.17, "r²SCAN-D4": 13.08, "B2GP-PLYP-D3(BJ)": 13.54, "CCSD(T)": 13.4}, "agreement": "They agree on its sign, and span 0.46 eV (3% of ωB97M-V's).", "of_which_eV": {"zero-point": -0.14, "spin–orbit": 0.0}, "dissociation_energy_of_Ta(NEt)I3⁺_into_these_in_ωB97M-V_eV": 4.4}, {"dissociative ionisation": "e⁻ + Ta(NEt)I3 → TaI3 + NEt⁺ (rearranged) + 2 e⁻", "eV": {"ωB97M-V": 13.04, "PBE0-D3(BJ)": 13.06, "r²SCAN-D4": 13.02, "B2GP-PLYP-D3(BJ)": 13.65, "CCSD(T)": 13.43}, "agreement": "They agree on its sign, and span 0.63 eV (5% of ωB97M-V's).", "of_which_eV": {"zero-point": -0.17, "spin–orbit": -0.03}, "dissociation_energy_of_Ta(NEt)I3⁺_into_these_in_ωB97M-V_eV": 4.12}, {"dissociative attachment": "e⁻ + Ta(NEt)I3 → TaI3⁻ + NEt", "eV": {"ωB97M-V": 4.12, "PBE0-D3(BJ)": 4.21, "r²SCAN-D4": 4.27, "B2GP-PLYP-D3(BJ)": 4.95, "CCSD(T)": 4.54}, "agreement": "They agree on its sign, and span 0.83 eV (20% of ωB97M-V's).", "of_which_eV": {"zero-point": -0.15, "spin–orbit": 0.07}, "dissociation_energy_of_Ta(NEt)I3⁻_into_these_in_ωB97M-V_eV": 5.96}, {"dissociative attachment": "e⁻ + Ta(NEt)I3 → TaI3 + NEt⁻", "eV": {"ωB97M-V": 5.94, "PBE0-D3(BJ)": 5.98, "r²SCAN-D4": 5.88, "B2GP-PLYP-D3(BJ)": 6.56, "CCSD(T)": 6.27}, "agreement": "They agree on its sign, and span 0.68 eV (11% of ωB97M-V's).", "of_which_eV": {"zero-point": -0.24, "spin–orbit": -0.03}, "dissociation_energy_of_Ta(NEt)I3⁻_into_these_in_ωB97M-V_eV": 7.78}, {"ion pair": "e⁻ + Ta(NEt)I3 → TaI3⁻ + NEt⁺ (rearranged) + e⁻", "eV": {"ωB97M-V": 11.0, "PBE0-D3(BJ)": 11.1, "r²SCAN-D4": 11.12, "B2GP-PLYP-D3(BJ)": 11.84, "CCSD(T)": 11.49}, "agreement": "They agree on its sign, and span 0.84 eV (8% of ωB97M-V's).", "of_which_eV": {"zero-point": -0.18, "spin–orbit": 0.07}}]}, {"parts": [{"species": "Ta(NEt)I2", "name": "(ethylimido)diiodotantalum", "spins": {"Ta(NEt)I2": "doublet", "Ta(NEt)I2⁺": "singlet", "Ta(NEt)I2⁻": "triplet"}, "in_ωB97M-V_eV": {"adiabatic ionisation energy": 7.54, "adiabatic electron affinity": 1.61}}, {"species": "I", "name": "iodine atom", "spins": {"I": "doublet", "I⁺": "triplet", "I⁻": "singlet"}, "in_ωB97M-V_eV": {"adiabatic ionisation energy": 10.32, "adiabatic electron affinity": 2.92}}], "thresholds": [{"bond dissociation energy at 0 K": "Ta(NEt)I3 → Ta(NEt)I2 + I", "eV": {"ωB97M-V": 3.33, "PBE0-D3(BJ)": 3.53, "r²SCAN-D4": 3.5, "B2GP-PLYP-D3(BJ)": 3.76, "CCSD(T)": 3.43}, "agreement": "They agree on its sign, and span 0.43 eV (13% of ωB97M-V's).", "of_which_eV": {"zero-point": -0.03, "spin–orbit": -0.27}}, {"dissociative ionisation": "e⁻ + Ta(NEt)I3 → Ta(NEt)I2⁺ + I + 2 e⁻", "eV": {"ωB97M-V": 10.87, "PBE0-D3(BJ)": 10.89, "r²SCAN-D4": 10.89, "B2GP-PLYP-D3(BJ)": 10.97, "CCSD(T)": 10.83}, "agreement": "They agree on its sign, and span 0.14 eV (1% of ωB97M-V's).", "of_which_eV": {"zero-point": -0.01, "spin–orbit": -0.29}, "dissociation_energy_of_Ta(NEt)I3⁺_into_these_in_ωB97M-V_eV": 1.95}, {"dissociative ionisation": "e⁻ + Ta(NEt)I3 → Ta(NEt)I2 + I⁺ + 2 e⁻", "eV": {"ωB97M-V": 13.65, "PBE0-D3(BJ)": 13.89, "r²SCAN-D4": 13.89, "B2GP-PLYP-D3(BJ)": 14.03, "CCSD(T)": 13.68}, "agreement": "They agree on its sign, and span 0.38 eV (3% of ωB97M-V's).", "of_which_eV": {"zero-point": -0.03, "spin–orbit": -0.48}, "dissociation_energy_of_Ta(NEt)I3⁺_into_these_in_ωB97M-V_eV": 4.74}, {"dissociative attachment": "e⁻ + Ta(NEt)I3 → Ta(NEt)I2⁻ + I", "eV": {"ωB97M-V": 1.71, "PBE0-D3(BJ)": 1.96, "r²SCAN-D4": 1.97, "B2GP-PLYP-D3(BJ)": 2.38, "CCSD(T)": 1.91}, "agreement": "They agree on its sign, and span 0.67 eV (39% of ωB97M-V's).", "of_which_eV": {"zero-point": -0.06, "spin–orbit": -0.26}, "dissociation_energy_of_Ta(NEt)I3⁻_into_these_in_ωB97M-V_eV": 3.55}, {"dissociative attachment": "e⁻ + Ta(NEt)I3 → Ta(NEt)I2 + I⁻", "eV": {"ωB97M-V": 0.4, "PBE0-D3(BJ)": 0.56, "r²SCAN-D4": 0.5, "B2GP-PLYP-D3(BJ)": 0.85, "CCSD(T)": 0.49}, "agreement": "They agree on its sign, and span 0.45 eV (112% of ωB97M-V's).", "of_which_eV": {"zero-point": -0.03, "spin–orbit": 0.04}, "dissociation_energy_of_Ta(NEt)I3⁻_into_these_in_ωB97M-V_eV": 2.24}, {"ion pair": "e⁻ + Ta(NEt)I3 → Ta(NEt)I2⁺ + I⁻ + e⁻", "eV": {"ωB97M-V": 7.94, "PBE0-D3(BJ)": 7.92, "r²SCAN-D4": 7.89, "B2GP-PLYP-D3(BJ)": 8.06, "CCSD(T)": 7.89}, "agreement": "They agree on its sign, and span 0.17 eV (2% of ωB97M-V's).", "of_which_eV": {"zero-point": -0.01, "spin–orbit": 0.01}}]}], "notes": ["In ωB97M-V the lowest dissociative ionisation here is e⁻ + Ta(NEt)I3 → Ta(NEt)I2⁺ + I + 2 e⁻, at 10.87 eV. It's the lowest in the other methods too.", "In ωB97M-V the lowest dissociative attachment here is e⁻ + Ta(NEt)I3 → Ta(NEt)I2 + I⁻, at 0.40 eV. It's the lowest in the other methods too."]}, "structures": [{"species": "Ta(NEt)I3", "spin": "singlet", "in_ωB97X-D3(BJ)": {"parts": [{"part": "Ta", "count": 1, "Hirshfeld_charge_e": 0.44}, {"part": "NEt", "count": 1, "distances_Å": {"Ta–N": 1.733}, "Hirshfeld_charge_e": -0.16}, {"part": "I", "count": 3, "distances_Å": {"Ta–I": 2.617}, "Hirshfeld_charge_e": -0.1}], "angles_degrees": {"I–Ta–I": [112, 113], "I–Ta–N": [106]}, "zero_point_energy_eV": 2.006, "atoms_Å": "Ta 0.000 0.000 0.000; C 2.609 -0.368 2.938; C 2.371 0.769 1.950; N 1.303 0.454 1.048; H 1.709 -0.558 3.525; H 2.871 -1.286 2.407; H 3.424 -0.113 3.619; H 3.274 0.965 1.362; H 2.117 1.693 2.480; I -1.849 1.829 0.295; I 0.988 -0.052 -2.424; I -0.786 -2.359 0.818"}}, {"species": "Ta(NEt)I3⁺", "spin": "doublet", "⟨S²⟩_in_ωB97M-V": 0.77, "starts_relaxed": {"by the learned potential": 24, "by DFT": 3}, "in_ωB97X-D3(BJ)": {"parts": [{"part": "Ta", "count": 1, "Hirshfeld_charge_e": 0.49, "Hirshfeld_spin": 0.01}, {"part": "NEt", "count": 1, "distances_Å": {"Ta–N": 1.843}, "Hirshfeld_charge_e": 0.15, "Hirshfeld_spin": 0.75}, {"part": "I", "count": 2, "distances_Å": {"Ta–I": 2.558}, "Hirshfeld_charge_e": 0.09, "Hirshfeld_spin": 0.02}, {"part": "I", "count": 1, "distances_Å": {"Ta–I": 2.545}, "Hirshfeld_charge_e": 0.17, "Hirshfeld_spin": 0.19}], "angles_degrees": {"I–Ta–I": [111, 114], "I–Ta–N": [102, 108]}, "zero_point_energy_eV": 1.937, "atoms_Å": "Ta 0.000 0.000 0.000; C -2.389 1.273 -3.077; C -1.800 1.959 -1.854; N -1.038 1.127 -1.024; H -1.598 0.842 -3.694; H -2.940 1.999 -3.676; H -3.075 0.479 -2.777; H -2.564 2.440 -1.220; H -1.135 2.801 -2.124; I 1.669 1.436 1.302; I 1.227 -1.581 -1.592; I -1.741 -1.146 1.461"}}, {"species": "Ta(NEt)I3⁻", "spin": "doublet", "⟨S²⟩_in_ωB97M-V": 0.76, "starts_relaxed": {"by the learned potential": 24, "by DFT": 3}, "in_ωB97X-D3(BJ)": {"parts": [{"part": "Ta", "count": 1, "Hirshfeld_charge_e": 0.3, "Hirshfeld_spin": 0.8}, {"part": "NEt", "count": 1, "distances_Å": {"Ta–N": 1.763}, "Hirshfeld_charge_e": -0.36, "Hirshfeld_spin": -0.02}, {"part": "I", "count": 2, "distances_Å": {"Ta–I": 2.715}, "Hirshfeld_charge_e": -0.33, "Hirshfeld_spin": 0.1}, {"part": "I", "count": 1, "distances_Å": {"Ta–I": 2.701}, "Hirshfeld_charge_e": -0.28, "Hirshfeld_spin": 0.03}], "angles_degrees": {"I–Ta–I": [96, 116], "I–Ta–N": [107, 113]}, "zero_point_energy_eV": 1.975, "atoms_Å": "Ta 0.000 0.000 0.000; C 0.871 -2.712 2.687; C 0.476 -2.895 1.222; N 0.300 -1.642 0.567; H 1.799 -2.139 2.758; H 1.010 -3.680 3.180; H 0.096 -2.151 3.216; H -0.456 -3.474 1.162; H 1.247 -3.482 0.703; I -2.661 0.468 0.268; I 1.064 0.477 -2.436; I 0.772 1.668 1.996"}}], "notes_on_the_results": {"doubts": ["ωB97M-V is 0.49 eV from CCSD(T) for e⁻ + Ta(NEt)I3 → TaI3⁻ + NEt⁺ (rearranged) + e⁻ (and over 0.35 eV for 2 more thresholds), so the main value is unsure.", "CCSD(T) is unsure, since its triples move it by 0.66 eV for e⁻ + Ta(NEt)I3 → TaI3⁻ + NEt.", "The double hybrid lies 0.72 eV outside the other functionals' range for e⁻ + Ta(NEt)I3 → TaI3⁻ + NEt⁺ (rearranged) + e⁻ (and over 0.6 eV for 1 more threshold). Either side may be wrong, as where one determinant describes a species badly.", "The spin–orbit shift, which is only rough for a transition metal's ions, is 0.48 eV for e⁻ + Ta(NEt)I3 → Ta(NEt)I2 + I⁺ + 2 e⁻.", "The singlet of TaI3 lies too close to its triplet to be sure of its spin.", "In the reference determinant of CCSD(T), NEt⁻ is a mixture of spins (⟨S²⟩ is 1.16, against 0.75 for a pure doublet), which makes CCSD(T) less sure.", "The singlet of Ta(NEt)I2⁻ lies too close to its triplet to be sure of its spin."]}, "run_times": ["ωB97X-D3(BJ) relaxations of a neutral species, with its vibrations, and its single points in four functionals and with spin–orbit coupling, and its ions at that structure, its Hartree–Fock orbitals and its dipole in small fields, in PySCF (12 atoms): 1,440 s on 16 vCPUs (AMD EPYC).", "CCSD(T) in a quadruple-zeta basis, in PySCF, 6 runs (12 atoms): 898 to 10,144 s each on 32 vCPUs (AMD EPYC, Intel Xeon).", "search over the ions' shapes, conformers and spins, with the learned potential OrbMol-v2, 4 runs (4 to 12 atoms): 20 to 63 s each on 4 vCPUs (AMD EPYC).", "ωB97X-D3(BJ) relaxations of a cation, with its vibrations, and its single points in four functionals and with spin–orbit coupling, in PySCF (12 atoms): 1,799 s on 16 vCPUs (AMD EPYC).", "ωB97X-D3(BJ) relaxations of an anion, with its vibrations, and its single points in four functionals and with spin–orbit coupling, in PySCF (12 atoms): 3,015 s on 16 vCPUs (AMD EPYC).", "ωB97X-D3(BJ) relaxations of a neutral species, with its vibrations, and its single points in four functionals and with spin–orbit coupling, and its ions at that structure, its Hartree–Fock orbitals and its dipole in small fields, in PySCF, 2 runs (4 to 11 atoms): 1,736 to 2,292 s each on 8 vCPUs (AMD EPYC).", "CCSD(T) in a quadruple-zeta basis, in PySCF, 12 runs (4 to 11 atoms): 573 to 6,569 s each on 16 vCPUs (AMD EPYC, Intel Xeon).", "ωB97X-D3(BJ) relaxations of a cation, with its vibrations, and its single points in four functionals and with spin–orbit coupling, in PySCF, 2 runs (4 to 11 atoms): 937 to 1,124 s each on 8 vCPUs (AMD EPYC).", "ωB97X-D3(BJ) relaxations of an anion, with its vibrations, and its single points in four functionals and with spin–orbit coupling, in PySCF, 2 runs (4 to 11 atoms): 1,861 to 3,100 s each on 8 vCPUs (AMD EPYC).", "search over shapes, conformers and spins, with the learned potential OrbMol-v2 (8 atoms): 15 s on 4 vCPUs (AMD EPYC).", "ωB97X-D3(BJ) relaxations of a neutral species, with its vibrations, and its single points in four functionals and with spin–orbit coupling, and its ions at that structure, its Hartree–Fock orbitals and its dipole in small fields, in PySCF, 2 runs (1 to 8 atoms): 43 to 377 s each on 4 vCPUs (AMD EPYC).", "CCSD(T) in a quadruple-zeta basis, in PySCF, 6 runs (1 to 8 atoms): 11 to 192 s each on 4 vCPUs (AMD EPYC).", "ωB97X-D3(BJ) relaxations of a cation, with its vibrations, and its single points in four functionals and with spin–orbit coupling, in PySCF, 3 runs (1 to 8 atoms): 61 to 409 s each on 4 vCPUs (AMD EPYC).", "ωB97X-D3(BJ) relaxations of an anion, with its vibrations, and its single points in four functionals and with spin–orbit coupling, in PySCF, 2 runs (1 to 8 atoms): 39 to 404 s each on 4 vCPUs (AMD EPYC, Intel Xeon)."]}